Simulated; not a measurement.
{"formula": "ZnSb2O6", "space_group": "P4_2/mnm", "property": "point defect", "of": {"defect": "W on Sb's site"}, "method": {"name": "HSE06 supercell at one k-point, with the atoms held where r²SCAN left them after a search in PBEsol, and corrected for its size", "program": "VASP 6.6.1, with our DFT code for the band gap and the permittivities, and pydefect 0.10.1 for the correction"}, "notes": ["Charges from +1 to −1 were calculated, in a supercell of 90 atoms whose images lie 10.4 Å apart. There, at one mean-value k-point, away from Γ, VASP relaxed eleven defect structures with PBEsol, and then, with r²SCAN, the best at each charge that the defect held. A relaxation stops, often at its first step in the second functional, once it is predicted to gain under 4 meV more in the first or 8 meV in the second, and that gain is counted. One that runs out of steps may have up to 50 meV left. The size correction (after Kumagai and Oba) uses a static permittivity of 10.0 to 12.6 by axis.", "Only the nearest neighbours are listed, so longer bonds may be left out.", "The remaining notes are on the crystal's structure and ground state.", "The gap of an oxide of Zn, Cd, In or tetravalent Sn in r²SCAN is often half the real one."], "caution": "Some of these results are doubtful; see the notes after them.", "values": {"host_band_gap_eV": 2.77, "stable_charges": [1, 0], "further_charges_may_be_stable": true, "transition_levels": [{"charges": "+1/0", "above_valence_band_eV": 2.73, "below_conduction_band_eV": 0.04}]}, "structure": {"cell": {"a": 4.682, "c": 9.294}, "sites": [["Zn", "2a", 0, 0, 0], ["Sb", "4e", 0, 0, 0.3322], ["O", "4f", 0.3111, 0.3111, 0], ["O", "8j", 0.3007, 0.3007, 0.3267]], "relaxed_in": "r²SCAN", "starting_structure": "a measured one from the Crystallography Open Database"}, "ground_state": {"method": "r²SCAN", "program": "our DFT code", "energy_above_hull_meV_per_atom": 0, "magnetic_order": "none"}, "notes_on_the_results": {"notes": ["VASP then ran HSE06 on two of the defect's structures and on the perfect cell, with the atoms held. Those are the states that were stable in r²SCAN or might become so, with any other spin that lay lowest in PBEsol but that neither of the two could hold, and the hybrid hasn't tested any other charge. The valence-band top is the perfect cell's highest level, moved by r²SCAN's step from its k-point to the true top, and the gap of 2.8 eV is HSE06's by our DFT code. These values leave out spin–orbit coupling, which hardly changes the ground state's gap.", "As the Fermi level rises through the gap, the defect's charge goes from +1 to 0. (+1/0) lies 2.73 eV above the valence-band top and 0.04 eV below the conduction-band bottom. No negative state was found to be stable in the gap (but no starting structure put a second electron into the first one's distortion).", "Counting from the valence-band top, the study from r²SCAN's energies, in the same gap, has (+1/0) at 2.57 eV. That study's energy at a charge of 0 isn't plain r²SCAN's, whose self-interaction tends to spread a carrier. The trapped electron's energy is taken from its orbital, as calculated in the same structure without that carrier.", "At a charge of +1, it has 6 O at 1.89 to 1.96 Å, where Sb had 6 O at 1.99 Å. At a charge of 0, with one unpaired electron and 79% of the atoms' spin on one W, it has 6 O at 1.94 to 1.99 Å, where Sb had 6 O at 1.99 Å.", "Where W has a partly filled d or f shell, its levels are less sure, since its structures and spins come from semilocal functionals, and a hybrid too can misplace such a shell. At a charge of −1 the extra electrons spread widely from each of the search's usual starting structures that settled in PBEsol, whose conduction band lies too low. So four distorted starting structures were relaxed again at a k-point where that band lies 0.97 eV higher. None gave a settled structure with those electrons localised in the gap. A DX centre isn't ruled out.", "HSE06 often makes so wide a gap too narrow, by a few tenths of an eV or, in the widest, by over 2 eV, so levels may lie further from one edge or both than is given, and one just inside the true gap may be missed."], "on_the_method": {"known_error": "Twenty donors' levels were 0.13 eV from measured ones on average, but the eight deeper than 0.1 eV were 0.3 off and the worst 1.2."}}, "run_times": {"this_property": ["Our DFT code, r²SCAN single point (18 atoms, 75 k-points): 7 s on 4 vCPUs (Intel Xeon 6975P-C).", "Our DFT code, HSE06 single point with band energies (18 atoms, 75 k-points, bands at 2 k-points): 68 s on 16 vCPUs (AMD EPYC).", "Our DFT code, r²SCAN single point with band energies (18 atoms, 108 k-points, bands at 4 k-points): 11 s on 4 vCPUs (Intel Xeon Platinum 8488C).", "Our DFT code, r²SCAN DFPT Γ-point phonons, permittivity and Born charges with their ground state (18 atoms, 64 k-points, further k-points of its own for the field's response): 2.4 min on 4 vCPUs (AMD EPYC).", "pydefect, finite-size charge corrections, 18 runs: 2 to 3 s each on 4 vCPUs, summing to 49 s.", "Its runs, timed or not, include those on the perfect crystal, and the semilocal search for the defect's structures."]}}